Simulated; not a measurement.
{"material": "amorphous SiO₂/largely crystalline HfO₂ with an oxide layer of 75% Tb and 25% Sc", "family": "dipole layers between amorphous silica and largely crystalline hafnia", "design": {"dopant": "Sc", "codopant": "Tb", "share": 75}, "added_cations_1e14_per_cm2": {"Sc": 1.81, "Tb": 5.44}, "method": "Learned potentials made this structure. NEP89 quenched the two films, and PET-MAD relaxed them, and then, with every mass set to 25 u, melted the middle of the stack at 5000 K, held it at 3200 K for 4.5 ps, cooled it to 1400 K in 9 ps and then to 100 K, and relaxed it. r²SCAN in our DFT code at 500 eV (PAW, Γ point, dipole correction) then relaxed it for up to 12 steps, towards 0.12 eV/Å. Atoms tagged 0 stayed where the potentials put them, and those tagged 2 moved as one body. The undoped stacks' and crystalline oxides' values were calculated beforehand in our DFT code, with the same PAW files. A threshold shift is the vacuum step of a blank, which is the same stack with a layer of HfO₂, less this stack's. The learned potential is poor for open 4f shells, so it melted Y in place of Tb, and only the DFT relaxation tells the two apart. There Tb is trivalent, with its 4f electrons held in the core, so their levels are left out of the gap.", "check_against_measurements": "This method missed its check: for six elements, differences between mean shifts were 0.32 V off, where 0.25 was allowed and predicting no change gives 0.44. That supports a large change's direction, and not its size. The other quantities are unchecked. Measured with Sc alone, in other stacks: −0.05 V for a whole film of its oxide, with fixed charge taken out (Adachi et al., ECS Transactions 11(4), 157, 2007). No measured shift was compared for Tb.", "limits": "There is no silicon channel, gate metal or fixed charge, and the layer was put at the interface by hand. The potentials have no explicit long-range electrostatics. PET-MAD's energies favour large dipoles more than r²SCAN's do, so it probably exaggerates differences between layers. The slab's free faces can set its gap. The melt's height is fixed by an assumed volume for each oxide, which the added thickness mostly repeats.", "note": "This is one small glass. Its step scatters from glass to glass by 0.6 to 1.2 V, depending on the layer, so only the mean of many is a prediction. A state's shares are as our DFT code divides it among the atoms, and another division would give other shares.", "caution": "Some of these results are doubtful; see the notes after them.", "zero_of_the_shifts": "The blank only adds HfO₂ to HfO₂, which should shift nothing, yet its vacuum step lies 0.26 ± 0.05 V from that of the stack with no layer, for an unknown cause. So the zero of these shifts is unsure by about that much, and those from the blank were mostly more negative than the measured ones. This layer's mean shift is negative from the blank and positive from the stack with no layer, so the calculation doesn't show which way it moves a threshold.", "threshold_shift_of_all_cells_V": {"mean": -0.254, "standard_error": 0.078, "cells": 127, "mean_from_the_stack_with_no_layer": 0.014}, "r2SCAN": {"vacuum_step_hafnia_less_silica_eV": -1.319, "slab_gap_eV": 4.004, "highest_filled_state_shares": {"Si": 0.04, "O": 0.96, "Hf": 0.0, "Tb": 0.0, "Sc": 0.0}, "lowest_empty_state_shares": {"Si": 0.01, "O": 0.48, "Hf": 0.43, "Tb": 0.04, "Sc": 0.04}, "threshold_shift_V": -0.464, "largest_force_left_eV_per_angstrom": 0.086, "dopants": {"Sc": {"effective_coordination_number": 5.24, "oxygen_bond_angstrom": 2.078, "share_of_its_oxygens_on_Si": 0.09, "share_of_its_oxygens_on_Hf": 0.91}, "Tb": {"effective_coordination_number": 5.69, "oxygen_bond_angstrom": 2.289, "share_of_its_oxygens_on_Si": 0.67, "share_of_its_oxygens_on_Hf": 0.56}}, "Si_O_Si_bridges": 40, "oxygens_on_one_Si": 16, "O_O_bonds": 0}, "structure_from_the_learned_potentials": {"cell_angstrom": [10.5, 10.5, 29.0], "elements": "Si Si Si O O Si O Si O O O O O Si O Si O Si O O O Si O O Si O O O O O Si Si Si O Si Si O Si O O O O Si O Si O O O O O Si Si O O O Si Si O O O Si O O Si O O O O O O O O O O Hf O Hf Hf Hf O O Hf O O O O O O Hf Hf O Hf Hf O O Hf Hf O O Hf Hf Hf O O O Hf O Hf O Hf Hf O O O O O Hf O O Hf O O O O O O O O O O Hf O O O O O Hf O O Hf O O O Hf Tb Sc Tb O O O Tb O O O Tb O Sc O O Tb O O O Tb", "tags": "01111111100001010101110111110010001100111110011111000000000100001001011121112222112112211221212212122121211122121112112211112121121122212122222111111111111111111111", "positions_angstrom": [[6.223, 4.49, 6.482], [6.38, 4.541, 9.568], [8.407, 2.46, 10.69], [4.866, 2.304, 12.947], [2.352, 9.327, 14.077], [0.822, 5.624, 10.945], [0.846, 4.918, 9.49], [9.44, 7.488, 12.242], [1.732, 4.817, 12.006], [4.187, 0.811, 5.831], [7.568, 8.087, 5.933], [6.368, 3.982, 8.01], [7.666, 4.291, 5.734], [7.287, 10.162, 14.874], [9.73, 7.758, 7.414], [4.704, 3.723, 13.865], [4.166, 2.169, 8.025], [9.392, 1.254, 13.501], [9.373, 4.705, 7.668], [0.316, 0.409, 13.335], [4.06, 10.435, 12.618], [3.098, 9.087, 12.576], [4.89, 8.663, 6.286], [5.328, 7.215, 10.999], [1.259, 10.46, 14.582], [7.167, 5.986, 9.763], [7.845, 7.457, 12.185], [6.723, 9.133, 10.408], [3.679, 10.112, 8.125], [10.27, 10.38, 7.142], [7.272, 10.274, 9.395], [9.988, 9.17, 8.156], [6.169, 7.696, 6.742], [6.127, 0.39, 8.307], [6.52, 7.516, 9.963], [3.925, 1.44, 11.862], [9.416, 6.224, 5.385], [9.2, 7.764, 5.879], [9.622, 3.073, 9.83], [2.466, 2.043, 11.979], [2.195, 9.351, 11.258], [1.72, 6.977, 10.528], [1.118, 8.522, 10.361], [8.571, 9.499, 8.833], [10.389, 3.931, 8.681], [9.786, 2.233, 14.718], [7.861, 1.024, 10.238], [7.186, 3.501, 10.58], [9.932, 6.011, 11.618], [8.316, 0.082, 13.714], [9.216, 4.729, 6.038], [3.746, 9.859, 6.505], [6.428, 7.874, 8.365], [5.076, 3.48, 5.876], [2.205, 9.547, 5.964], [0.645, 10.102, 5.808], [0.906, 2.618, 6.139], [0.977, 9.071, 8.776], [0.717, 1.18, 5.337], [4.844, 4.596, 10.017], [3.995, 2.358, 6.405], [5.842, 6.102, 6.444], [2.51, 2.918, 6.013], [4.596, 0.791, 8.788], [4.484, 1.098, 10.381], [0.59, 2.769, 7.759], [10.373, 3.712, 5.462], [10.172, 8.505, 11.1], [10.183, 8.895, 5.113], [6.534, 1.041, 15.284], [9.093, 2.193, 12.198], [5.674, 3.563, 18.388], [9.758, 4.7, 22.064], [6.482, 0.993, 18.049], [8.318, 4.677, 18.627], [6.105, 9.184, 14.326], [1.009, 0.565, 22.357], [6.258, 8.473, 23.454], [2.754, 3.227, 23.457], [6.258, 9.947, 22.065], [4.463, 8.658, 19.867], [2.601, 2.779, 16.535], [6.258, 1.975, 21.872], [2.653, 9.504, 18.169], [6.281, 8.949, 18.246], [4.506, 1.93, 23.83], [1.008, 1.935, 23.83], [3.201, 3.615, 14.54], [8.03, 10.124, 18.517], [9.758, 3.229, 23.457], [2.759, 9.95, 22.071], [9.718, 7.531, 19.703], [6.255, 3.225, 23.456], [9.537, 6.323, 18.021], [1.008, 7.183, 23.83], [9.761, 8.478, 23.459], [6.26, 2.586, 16.666], [2.758, 1.977, 21.871], [2.934, 6.776, 18.138], [4.508, 0.563, 22.356], [4.506, 5.812, 22.35], [0.704, 10.199, 17.987], [6.261, 7.223, 21.868], [4.672, 6.022, 20.21], [8.004, 1.93, 23.828], [6.149, 7.783, 16.432], [8.061, 3.422, 16.981], [4.605, 10.198, 18.451], [8.009, 7.18, 23.823], [1.007, 5.816, 22.354], [6.278, 7.495, 19.815], [1.004, 4.377, 23.883], [4.682, 0.899, 20.056], [7.494, 6.934, 15.284], [1.393, 1.566, 17.518], [4.506, 4.371, 23.878], [1.055, 5.39, 17.812], [1.024, 6.314, 19.892], [9.764, 1.979, 21.873], [2.759, 8.476, 23.457], [7.862, 3.457, 20.025], [9.506, 0.884, 17.903], [4.546, 9.372, 16.435], [7.818, 0.7, 20.204], [8.006, 4.373, 23.879], [6.25, 6.389, 18.022], [9.76, 9.95, 22.07], [8.033, 8.64, 19.978], [10.203, 3.94, 18.436], [6.257, 4.697, 22.065], [2.566, 7.88, 19.81], [5.697, 3.674, 15.124], [4.509, 7.178, 23.823], [2.757, 7.227, 21.87], [9.769, 7.229, 21.871], [0.844, 9.013, 19.846], [8.007, 5.812, 22.352], [4.653, 6.843, 15.594], [2.755, 4.699, 22.068], [8.008, 0.562, 22.357], [4.51, 9.62, 23.881], [8.007, 9.622, 23.882], [1.01, 9.625, 23.887], [6.424, 2.132, 19.852], [1.359, 3.122, 13.442], [4.504, 5.258, 18.444], [2.855, 7.853, 16.144], [2.199, 1.252, 14.899], [10.028, 7.763, 13.712], [0.929, 3.891, 16.092], [3.764, 5.806, 11.296], [4.945, 5.055, 13.009], [9.662, 8.828, 17.993], [2.831, 4.206, 17.902], [6.048, 7.111, 13.307], [7.897, 9.444, 16.192], [9.982, 2.613, 16.877], [8.012, 6.139, 20.16], [4.29, 1.64, 16.736], [9.538, 7.686, 15.821], [1.002, 6.72, 16.306], [0.684, 9.72, 15.92], [3.745, 7.675, 12.848], [4.457, 0.364, 14.877]]}, "structure_after_r2SCAN": {"cell_angstrom": [10.5, 10.5, 29.0], "elements": "Si Si Si O O Si O Si O O O O O Si O Si O Si O O O Si O O Si O O O O O Si Si Si O Si Si O Si O O O O Si O Si O O O O O Si Si O O O Si Si O O O Si O O Si O O O O O O O O O O Hf O Hf Hf Hf O O Hf O O O O O O Hf Hf O Hf Hf O O Hf Hf O O Hf Hf Hf O O O Hf O Hf O Hf Hf O O O O O Hf O O Hf O O O O O O O O O O Hf O O O O O Hf O O Hf O O O Hf Tb Sc Tb O O O Tb O O O Tb O Sc O O Tb O O O Tb", "tags": "01111111100001010101110111110010001100111110011111000000000100001001011121112222112112211221212212122121211122121112112211112121121122212122222111111111111111111111", "positions_angstrom": [[6.223, 4.49, 6.482], [6.296, 4.555, 9.537], [8.327, 2.527, 10.627], [4.767, 2.387, 12.809], [2.156, 9.449, 13.905], [0.711, 5.656, 10.887], [0.89, 4.897, 9.469], [9.251, 7.511, 11.974], [1.584, 4.943, 12.023], [4.187, 0.811, 5.831], [7.568, 8.087, 5.933], [6.368, 3.982, 8.01], [7.666, 4.291, 5.734], [7.141, 10.286, 14.613], [9.73, 7.758, 7.414], [4.588, 3.816, 13.662], [4.166, 2.169, 8.025], [9.247, 1.311, 13.343], [9.373, 4.705, 7.668], [0.182, 0.512, 13.139], [3.944, 10.515, 12.508], [3.005, 9.175, 12.487], [4.89, 8.663, 6.286], [5.188, 7.301, 10.925], [1.102, 10.612, 14.412], [7.048, 5.98, 9.762], [7.657, 7.491, 11.729], [6.606, 9.238, 10.367], [3.679, 10.112, 8.125], [10.27, 10.38, 7.142], [7.269, 10.301, 9.368], [9.988, 9.17, 8.156], [6.169, 7.696, 6.742], [6.127, 0.39, 8.307], [6.535, 7.569, 10.024], [3.8, 1.532, 11.761], [9.416, 6.224, 5.385], [9.2, 7.764, 5.879], [9.565, 3.147, 9.818], [2.351, 2.14, 11.892], [2.129, 9.387, 11.167], [1.602, 7.011, 10.487], [1.044, 8.548, 10.32], [8.571, 9.499, 8.833], [10.389, 3.931, 8.681], [9.593, 2.191, 14.633], [7.889, 1.062, 10.173], [7.068, 3.509, 10.556], [9.751, 6.033, 11.382], [8.163, 0.127, 13.422], [9.216, 4.729, 6.038], [3.746, 9.859, 6.505], [6.428, 7.874, 8.365], [5.076, 3.48, 5.876], [2.205, 9.547, 5.964], [0.645, 10.102, 5.808], [0.906, 2.618, 6.139], [0.977, 9.071, 8.776], [0.717, 1.18, 5.337], [4.737, 4.582, 9.898], [3.995, 2.358, 6.405], [5.842, 6.102, 6.444], [2.51, 2.918, 6.013], [4.596, 0.791, 8.788], [4.438, 1.143, 10.345], [0.59, 2.769, 7.759], [10.373, 3.712, 5.462], [10.068, 8.562, 10.968], [10.183, 8.895, 5.113], [6.392, 1.168, 15.014], [8.983, 2.354, 12.139], [5.501, 3.787, 18.024], [9.641, 5.003, 21.734], [6.385, 1.214, 17.757], [8.154, 4.976, 18.27], [5.959, 9.262, 14.149], [0.892, 0.868, 22.026], [6.14, 8.776, 23.123], [2.636, 3.53, 23.126], [6.14, 10.25, 21.734], [4.389, 8.912, 19.594], [2.497, 2.95, 16.369], [6.14, 2.278, 21.541], [2.546, 9.89, 18.085], [6.168, 9.166, 17.933], [4.388, 2.233, 23.499], [0.89, 2.238, 23.499], [3.126, 3.724, 14.387], [7.911, 10.36, 18.245], [9.64, 3.532, 23.126], [2.642, 10.253, 21.74], [9.592, 7.794, 19.411], [6.137, 3.528, 23.125], [9.406, 6.594, 17.695], [0.89, 7.486, 23.499], [9.643, 8.78, 23.128], [6.19, 2.769, 16.381], [2.641, 2.28, 21.54], [2.849, 7.084, 17.755], [4.39, 0.866, 22.025], [4.388, 6.114, 22.019], [0.589, 10.423, 17.766], [6.143, 7.526, 21.537], [4.538, 6.284, 19.852], [7.886, 2.233, 23.497], [6.046, 7.956, 16.18], [7.948, 3.645, 16.681], [4.487, 10.455, 18.176], [7.891, 7.483, 23.492], [0.89, 6.119, 22.023], [6.173, 7.743, 19.508], [0.886, 4.68, 23.552], [4.573, 1.171, 19.749], [7.399, 7.096, 15.046], [1.261, 1.797, 17.346], [4.389, 4.674, 23.547], [0.938, 5.646, 17.602], [0.924, 6.568, 19.542], [9.646, 2.282, 21.542], [2.641, 8.778, 23.126], [7.7, 3.766, 19.664], [9.393, 1.11, 17.688], [4.292, 9.368, 16.185], [7.694, 0.991, 19.898], [7.888, 4.676, 23.548], [6.245, 6.567, 17.753], [9.643, 10.253, 21.739], [7.904, 8.906, 19.71], [10.071, 4.226, 18.105], [6.139, 5.0, 21.734], [2.497, 8.163, 19.457], [5.652, 3.844, 14.851], [4.392, 7.481, 23.492], [2.639, 7.53, 21.539], [9.651, 7.532, 21.54], [0.706, 9.219, 19.58], [7.889, 6.115, 22.021], [4.684, 6.775, 15.383], [2.637, 5.002, 21.737], [7.89, 0.864, 22.026], [4.392, 9.923, 23.55], [7.889, 9.925, 23.551], [0.892, 9.928, 23.556], [6.302, 2.404, 19.534], [1.17, 3.235, 13.401], [4.388, 5.532, 18.068], [2.798, 7.754, 15.509], [2.064, 1.37, 14.742], [9.746, 7.77, 13.462], [0.842, 3.919, 15.691], [3.632, 5.848, 11.07], [4.793, 5.139, 12.787], [9.53, 9.068, 17.742], [2.677, 4.467, 17.64], [5.916, 7.123, 13.156], [7.785, 9.62, 15.936], [9.872, 2.797, 16.644], [7.922, 6.407, 19.855], [4.17, 1.747, 16.55], [9.428, 7.858, 15.621], [0.893, 6.783, 15.959], [0.5, 9.879, 15.723], [3.61, 7.769, 12.923], [4.29, 0.471, 14.727]]}, "notes_on_the_results": {"known_limit": "Where our DFT code holds a lanthanide's 4f shell in the core, it uses pslibrary's PAW files with an added f projector. That projector was set by agreement with VASP, so a repeat in VASP isn't wholly independent. "}, "run_times": ["melt and quench of 2 cells with the learned potential PET-MAD, 64 runs (164 atoms): 1,965 to 4,419 s each on 4 vCPUs (AMD EPYC, Intel Xeon).", "r²SCAN relaxation in our DFT code, 128 runs (164 atoms): 109 to 863 s each on 16 vCPUs (AMD EPYC, Intel Xeon).", "HSE06 single point in our DFT code, 4 runs (164 atoms): 542 to 845 s each on 16 vCPUs (AMD EPYC, Intel Xeon)."]}